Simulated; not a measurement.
{"formula": "CrSbI6", "space_group": "C2", "property": "band gap", "method": {"name": "HSE06, without phonons or spin–orbit coupling, but for the values that name the coupling", "program": "dft", "known_error": "In our tests on 44 magnetic insulators of 3d metals, HSE06 missed the measured gap, mostly an edge of absorption, by 0.7 eV on average, and was usually too wide."}, "notes": ["The least direct gap is taken within one spin.", "HSE06's band edges were sought on its k-mesh, at points where the ground state's bands lie at or near their edges, and where its own levels pointed to a narrower gap. So a place that symmetry doesn't fix is usually taken from those bands, and is only rough.", "That is with the moments along c, and is only an estimate, since a magnet's band edges may be other states in the two methods.", "Coordinates of k are in the reciprocal axes of the conventional cell.", "The remaining notes are on the crystal's structure and ground state.", "r²SCAN+U+rVV10 can choose the wrong magnetic order, or give one to a crystal that really has none."], "structure": {"cell": {"a": 7.218, "b": 12.526, "c": 7.165, "beta": 109.21}, "sites": [["Cr", "2a", 0, 0, 0], ["Sb", "2a", 0, 0.6668, 0], ["I", "4c", 0.2331, 0.8476, 0.2478], ["I", "4c", 0.2302, -0.0014, 0.7605], ["I", "4c", 0.2312, 0.1537, 0.2445]], "relaxed_in": "r²SCAN+U+rVV10 (U = 1 eV on Cr)", "starting_structure": "a calculated one from the Open Quantum Materials Database"}, "values": {"band_gap_eV": 1.41, "gap_type": "indirect", "valence_top_at": "near k = (0.19, 0, 0.25)", "conduction_bottom_at": "zone-boundary point k = (0, 1, 0.5)", "least_direct_gap_eV": 1.59, "least_direct_gap_at": "near k = (0.15, 0.41, 0.26)", "band_gap_with_spin_orbit_eV": 1.37, "sizes_of_the_largest_moments_within_atomic_spheres_μB": {"Cr": 3.17}}, "ground_state": {"method": "r²SCAN+U+rVV10", "program": "dft", "energy_above_hull_meV_per_atom": 19, "band_gap_eV": 0.81, "band_gap_with_spin_orbit_eV": 0.77, "magnetic_order": "ferromagnetic"}, "notes_on_the_results": {"notes": ["Both edges belong to the majority spin.", "The gap with spin–orbit coupling is HSE06's, less the 0.04 eV that the coupling takes from the gap in r²SCAN+U+rVV10 on this structure."]}, "run_times": {"this_property": ["HSE06 single point with band energies (8 atoms, 3×3×3 k-mesh, bands at 9 k-points, spin-polarised): 90 s on 16 vCPUs (Intel Xeon)."]}}